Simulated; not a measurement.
{"formula": "HfOsSi", "space_group": "Ima2", "property": "Bader charges", "method": {"name": "r²SCAN, with Bader's analysis of the density", "program": "our DFT code", "known_error": "In our tests on over 100 crystals, our DFT code's and VASP's mean charges of an element differed by 0.01 e in the median, and by about 0.3 e at most, in perchlorates, where our DFT code's match a calculation with all the electrons."}, "notes": ["Sites are numbered by element in the order of the structure's list, and are given only where an element's atoms differ by 0.05 e or more.", "A Bader charge is not an oxidation state: in a salt it's usually smaller, and in an alloy it also counts how the atoms share the space.", "Our own script averages the atoms' charges, and gives any maximum of the density on a bond between two like atoms of a non-metal or metalloid to those atoms.", "Electrons between the atoms, as in an electride, count as an atom's unless the density has a maximum there.", "The values leave out spin–orbit coupling."], "structure": {"cell": {"a": 7.383, "b": 11.429, "c": 6.633}, "sites": [["Hf", "4b", 0.25, 0.0032, 0], ["Hf", "4b", 0.25, 0.2201, 0.3556], ["Hf", "4b", 0.25, 0.6976, 0.8781], ["Os", "4a", 0, 0, 0.3337], ["Os", "8c", 0.0271, 0.6243, 0.2049], ["Si", "4b", 0.25, 0.0252, 0.5888], ["Si", "8c", 0.0063, 0.6674, 0.5789]], "relaxed_in": "r²SCAN", "starting_structure": "a calculated one from the Materials Project"}, "values": {"mean_charges_e": {"Hf": 1.71, "Os": -1.31, "Si": -0.4}, "charges_of_unlike_sites_e": {"Os1": -1.25, "Os2": -1.34, "Si1": 0.33, "Si2": -0.76}, "mean_basin_volumes_Å3": {"Hf": 12.4, "Os": 20.0, "Si": 14.2}}, "ground_state": {"method": "r²SCAN", "program": "our DFT code", "energy_above_hull_meV_per_atom": 0, "magnetic_order": "none"}, "run_times": {"this_property": ["Our DFT code, r²SCAN single point with Bader charges (18 atoms, 384 k-points): 51 s on 16 vCPUs (AMD EPYC)."]}}